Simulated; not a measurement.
{"material": "amorphous Si₀.₆Y₀.₄O₁.₈ on monolayer MoSe₂", "family": "amorphous insulators on monolayer channels", "design": {"channel": "MoSe2", "host": "Si", "guest": "Y", "share": 0.4, "nitrogen": 0}, "what": "one periodic stack of amorphous Si₀.₆Y₀.₄O₁.₈ and monolayer MoSe₂, with two interfaces", "formula": "Mo12Y18H8O85Se24Si27", "method": "A stack is periodic, with one perfect trigonal prismatic sheet of 12 formula units between the two faces of a film of the insulator. The film was melted and quenched alone by the learned potential PET-MAD, with every mass set to 25 u, and four hydrogens on each face, which extra anions balance (two H₂O in an oxide). Restraints kept it within 21 Å, the anions apart, and each hydrogen on an anion near its face. That potential, with D3's dispersion, laid the sheet on the film and set the stack's height. Then r²SCAN+rVV10 relaxed its atoms for up to about eight steps at Γ, and r²SCAN at one other k-point lined up the sheet and the film's middle by the potentials at their atoms. The insulator's edges are medians over 6 cells of the glass alone, which PET-MAD quenched and r²SCAN relaxed. They are from PBE0 with 1/ε∞ of exact exchange, in one snapshot of PET-MAD's zero-point and 300 K vibrations. The sheet is cut from the 2H crystal, as r²SCAN+rVV10 relaxes that. Its edges are the free sheet's in HSE06, each moved as spin–orbit coupling moves r²SCAN's. The code is our DFT code, but for the crystal, the spin–orbit shifts and the glass's ε∞, which are VASP's.", "check_against_measurements": {"summary": "This method failed its check, against 20 barriers for holes by photoemission on MoS₂ and WS₂ of one or more layers. A change of insulator was 1.31 eV off (root mean square), where 0.5 was allowed and predicting no change gives 1.28. The values were 1.0 eV off, and the worst, one each of TiO₂ and ZnO, 2.5 eV. Three changes of channel on silica were 0.95 eV off, against 0.57. Six conduction edges by internal photoemission were from 0.4 eV too low to 1.4 eV too high. These figures are from before hydrogen was tethered to the anions in the melt. The channel's gap, which the barrier for electrons subtracts, is unchecked, as are the density, the permittivity and the bonds.", "properties": {}}, "caveats": ["The barriers rest on the dipoles of the film's faces, which the potential and the assumed amount of hydrogen set, and the standard errors leave that out. The potential feels no long-range field, and nothing keeps a film unpolarised. So a stack's barriers are for the film's middle, between faces whose own can differ by 2 eV. An insulator that is grown on a sheet may meet it quite differently, and its screening of the sheet's gap isn't included.", "A stack has a gap if r²SCAN gives it over 0.3 eV at its one k-point. The others are averaged in, and the mean is unsound if they are the majority.", "By our own rule, a cell is partly crystallised if its cations' strongest Bragg peak is over half a perfect crystal's. Glassy ones have 0.15 to 0.4 of it, and some lie between.", "The hybrid's gaps of these glasses can miss those of real films by about 2 eV either way. Silica's is 9.9 eV against a measured 8.9 (Afanas'ev and Stesmans, 2000).", "The quick quench leaves defects in some films, such as molecules of water, or silicon with under four anions."], "this_stack": {"electron_barrier_ev": 1.758, "hole_barrier_ev": 4.053, "r2scan_gap_at_one_k_point_ev": 1.985}, "mean_of_all_stacks": {"electron_barrier_ev": 2.46, "hole_barrier_ev": 3.351, "percent_with_a_gap": 100.0}, "partly_crystallised": false, "strongest_bragg_peak_of_the_cations": 0.205, "closest_pair_across_without_hydrogen": {"atoms": "Se–O", "angstrom": 2.93}, "hydrogens_on_no_anion": 0, "quench_ps": 14.7, "structure_from_learned_potential": {"lattice_angstrom": [[11.46, 0.0, 0.0], [-5.73, 9.924, 0.0], [0.0, 0.0, 26.221]], "sites_fractional": [["Mo", 0.1847, 0.6677, 0.0464], ["Se", 0.851, 0.3338, 0.9837], ["Se", 0.8523, 0.3356, 0.1103], ["Mo", 0.3519, 0.0002, 0.046], ["Se", 0.0177, 0.6668, 0.9831], ["Se", 0.0183, 0.668, 0.1094], ["Mo", 0.1854, 0.167, 0.0461], ["Se", 0.8498, 0.834, 0.9834], ["Se", 0.852, 0.834, 0.109], ["Mo", 0.3507, 0.4999, 0.0472], ["Se", 0.0175, 0.1674, 0.9835], ["Se", 0.0193, 0.1679, 0.1091], ["Mo", 0.5179, 0.8344, 0.047], ["Se", 0.1851, 0.5006, 0.9837], ["Se", 0.1842, 0.5019, 0.1098], ["Mo", 0.5182, 0.334, 0.0466], ["Se", 0.1846, 0.0001, 0.9828], ["Se", 0.1852, 0.9994, 0.1082], ["Mo", 0.6844, 0.6666, 0.0466], ["Se", 0.352, 0.3349, 0.9834], ["Se", 0.3511, 0.3325, 0.1097], ["Mo", 0.8507, 0.001, 0.0466], ["Se", 0.5174, 0.6671, 0.9844], ["Se", 0.5184, 0.6673, 0.1098], ["Mo", 0.6848, 0.1687, 0.0475], ["Se", 0.3523, 0.8333, 0.9831], ["Se", 0.3508, 0.8342, 0.1097], ["Mo", 0.8513, 0.501, 0.0466], ["Se", 0.5193, 0.168, 0.9835], ["Se", 0.5163, 0.1669, 0.1098], ["Mo", 0.0181, 0.8334, 0.0459], ["Se", 0.6846, 0.5009, 0.9833], ["Se", 0.6842, 0.5002, 0.1098], ["Mo", 0.0182, 0.335, 0.0468], ["Se", 0.6839, 0.0022, 0.9848], ["Se", 0.6846, 0.0011, 0.1103], ["O", 0.9268, 0.1392, 0.6136], ["Si", 0.7089, 0.6617, 0.7567], ["O", 0.6497, 0.8438, 0.8955], ["O", 0.1476, 0.9498, 0.2968], ["Si", 0.2238, 0.0874, 0.2675], ["O", 0.6273, 0.8793, 0.6089], ["Y", 0.7098, 0.1947, 0.6392], ["Y", 0.3685, 0.0961, 0.4314], ["O", 0.9629, 0.1543, 0.2364], ["O", 0.8441, 0.2156, 0.7682], ["O", 0.1932, 0.4824, 0.3774], ["O", 0.9443, 0.6888, 0.35], ["O", 0.4371, 0.8184, 0.547], ["O", 0.1706, 0.1906, 0.2946], ["Si", 0.5801, 0.0165, 0.2957], ["Si", 0.0602, 0.1014, 0.4409], ["Si", 0.7047, 0.2125, 0.4971], ["O", 0.0869, 0.2276, 0.7935], ["Y", 0.5196, 0.7673, 0.8317], ["O", 0.3061, 0.6815, 0.7961], ["O", 0.7959, 0.5678, 0.4315], ["O", 0.3098, 0.3805, 0.7296], ["O", 0.4035, 0.4997, 0.422], ["O", 0.1549, 0.521, 0.2721], ["O", 0.8798, 0.9967, 0.3211], ["Si", 0.1717, 0.6518, 0.7667], ["Si", 0.7273, 0.0529, 0.7538], ["O", 0.211, 0.366, 0.2174], ["O", 0.3892, 0.8531, 0.6389], ["O", 0.3429, 0.4092, 0.5162], ["Si", 0.5004, 0.2377, 0.3103], ["O", 0.3667, 0.5671, 0.8688], ["Y", 0.2307, 0.5582, 0.552], ["O", 0.9136, 0.9762, 0.4242], ["Y", 0.0523, 0.0698, 0.5754], ["O", 0.8168, 0.8546, 0.5629], ["Y", 0.2553, 0.176, 0.7705], ["O", 0.1649, 0.1061, 0.2122], ["O", 0.3651, 0.1795, 0.5159], ["Y", 0.0016, 0.9051, 0.355], ["Si", 0.3146, 0.5816, 0.4145], ["O", 0.9023, 0.2903, 0.3599], ["O", 0.6197, 0.3867, 0.2932], ["O", 0.5054, 0.1763, 0.6146], ["O", 0.5011, 0.3974, 0.5785], ["Si", 0.5007, 0.8898, 0.3997], ["Y", 0.0253, 0.3876, 0.4505], ["O", 0.3539, 0.4653, 0.3009], ["Si", 0.8788, 0.7577, 0.5562], ["O", 0.7565, 0.3798, 0.5026], ["Si", 0.724, 0.4974, 0.4839], ["O", 0.3853, 0.1675, 0.2659], ["O", 0.4162, 0.7276, 0.3928], ["O", 0.9182, 0.7081, 0.6096], ["O", 0.4051, 0.6308, 0.616], ["O", 0.0257, 0.4132, 0.5334], ["O", 0.5523, 0.1416, 0.4759], ["Y", 0.6482, 0.8696, 0.5185], ["O", 0.603, 0.9534, 0.3491], ["O", 0.695, 0.3044, 0.7127], ["O", 0.3191, 0.3068, 0.8368], ["O", 0.6864, 0.0405, 0.6941], ["O", 0.5325, 0.3842, 0.6716], ["O", 0.8003, 0.3971, 0.8448], ["O", 0.3883, 0.6378, 0.2255], ["O", 0.6166, 0.9324, 0.4431], ["O", 0.2566, 0.2316, 0.5965], ["O", 0.5876, 0.6533, 0.7895], ["O", 0.9206, 0.357, 0.6394], ["Y", 0.2558, 0.4516, 0.7997], ["Si", 0.9472, 0.645, 0.4077], ["O", 0.8605, 0.0238, 0.7463], ["O", 0.0851, 0.1306, 0.5], ["O", 0.9953, 0.946, 0.6486], ["Si", 0.8394, 0.0218, 0.2645], ["O", 0.2478, 0.5699, 0.4691], ["Y", 0.9359, 0.5087, 0.5778], ["Y", 0.2699, 0.326, 0.3618], ["Si", 0.1228, 0.2135, 0.2358], ["O", 0.8569, 0.7419, 0.7866], ["Si", 0.0166, 0.8189, 0.6534], ["O", 0.9786, 0.7402, 0.7063], ["Si", 0.3583, 0.2924, 0.5485], ["O", 0.4479, 0.9138, 0.2644], ["O", 0.8161, 0.2039, 0.4627], ["O", 0.1168, 0.9525, 0.7703], ["O", 0.7951, 0.885, 0.232], ["Si", 0.4668, 0.7902, 0.6064], ["Y", 0.8616, 0.431, 0.7725], ["O", 0.6176, 0.9659, 0.7935], ["O", 0.0261, 0.8629, 0.5308], ["O", 0.566, 0.4434, 0.475], ["O", 0.4249, 0.2424, 0.3626], ["Si", 0.01, 0.7964, 0.766], ["Y", 0.7879, 0.9178, 0.6641], ["Y", 0.4354, 0.033, 0.548], ["O", 0.1636, 0.3913, 0.6183], ["Y", 0.8163, 0.0903, 0.3885], ["O", 0.0761, 0.6663, 0.5198], ["Si", 0.5881, 0.3535, 0.7265], ["O", 0.7271, 0.3983, 0.6089], ["O", 0.1481, 0.6351, 0.6144], ["Si", 0.0154, 0.29, 0.6399], ["Y", 0.0167, 0.4812, 0.331], ["Y", 0.3549, 0.4305, 0.6531], ["O", 0.5736, 0.1481, 0.313], ["O", 0.2135, 0.719, 0.7104], ["O", 0.1735, 0.8675, 0.6405], ["O", 0.6773, 0.132, 0.5519], ["O", 0.7201, 0.0592, 0.2663], ["O", 0.0413, 0.7883, 0.4382], ["O", 0.0805, 0.487, 0.7663], ["O", 0.0339, 0.251, 0.6984], ["O", 0.0729, 0.2355, 0.4139], ["Si", 0.4716, 0.5126, 0.4789], ["Si", 0.9715, 0.1886, 0.7532], ["Si", 0.279, 0.5011, 0.2568], ["O", 0.4025, 0.9491, 0.3987], ["O", 0.7169, 0.7305, 0.7016], ["O", 0.4637, 0.2459, 0.7582], ["Si", 0.5706, 0.3393, 0.617], ["O", 0.6895, 0.5047, 0.7514], ["O", 0.2646, 0.9243, 0.4938], ["Si", 0.111, 0.8065, 0.4955], ["O", 0.7917, 0.6134, 0.5282], ["O", 0.5511, 0.6623, 0.4992], ["O", 0.0076, 0.5467, 0.4107], ["O", 0.1692, 0.0781, 0.4076], ["O", 0.0618, 0.6941, 0.7892], ["Si", 0.2278, 0.7614, 0.6519], ["H", 0.4764, 0.6478, 0.2218], ["H", 0.5964, 0.4566, 0.2939], ["H", 0.4315, 0.8263, 0.253], ["H", 0.8217, 0.8909, 0.1967], ["H", 0.7705, 0.3651, 0.8786], ["H", 0.3934, 0.5202, 0.8922], ["H", 0.7345, 0.9247, 0.8901], ["H", 0.4143, 0.3464, 0.8431]]}, "structure_after_r2scan": {"lattice_angstrom": [[11.46, 0.0, 0.0], [-5.73, 9.924, 0.0], [0.0, 0.0, 26.221]], "sites_fractional": [["Mo", 0.2199, 0.6901, 0.0465], ["Se", 0.8862, 0.3568, 0.9835], ["Se", 0.8867, 0.3578, 0.1105], ["Mo", 0.3872, 0.0232, 0.0458], ["Se", 0.0532, 0.69, 0.983], ["Se", 0.0536, 0.691, 0.1098], ["Mo", 0.2205, 0.1898, 0.0463], ["Se", 0.8857, 0.8569, 0.9829], ["Se", 0.887, 0.8571, 0.1095], ["Mo", 0.3853, 0.5227, 0.0475], ["Se", 0.0532, 0.1906, 0.9832], ["Se", 0.0538, 0.19, 0.1093], ["Mo", 0.5536, 0.8568, 0.0467], ["Se", 0.2191, 0.5228, 0.9837], ["Se", 0.2186, 0.5239, 0.1105], ["Mo", 0.5533, 0.3571, 0.0466], ["Se", 0.2203, 0.0235, 0.9825], ["Se", 0.2214, 0.0227, 0.1091], ["Mo", 0.7197, 0.6899, 0.0464], ["Se", 0.3868, 0.3577, 0.9833], ["Se", 0.3864, 0.3557, 0.1103], ["Mo", 0.886, 0.0237, 0.0465], ["Se", 0.5516, 0.6884, 0.984], ["Se", 0.5539, 0.6901, 0.1101], ["Mo", 0.72, 0.1909, 0.0473], ["Se", 0.3875, 0.8559, 0.9827], ["Se", 0.3866, 0.857, 0.1098], ["Mo", 0.8866, 0.5239, 0.0466], ["Se", 0.5545, 0.1911, 0.9831], ["Se", 0.552, 0.1897, 0.1101], ["Mo", 0.0536, 0.8572, 0.0461], ["Se", 0.7198, 0.5235, 0.9831], ["Se", 0.7198, 0.5236, 0.11], ["Mo", 0.0529, 0.3572, 0.0469], ["Se", 0.7195, 0.0249, 0.9838], ["Se", 0.7198, 0.0237, 0.1104], ["O", 0.9215, 0.1308, 0.6152], ["Si", 0.7053, 0.6513, 0.756], ["O", 0.661, 0.8456, 0.8905], ["O", 0.1333, 0.9415, 0.3036], ["Si", 0.2048, 0.0737, 0.271], ["O", 0.6194, 0.877, 0.609], ["Y", 0.7027, 0.1815, 0.6371], ["Y", 0.3486, 0.0878, 0.4322], ["O", 0.9527, 0.1562, 0.2363], ["O", 0.8351, 0.2036, 0.7687], ["O", 0.1897, 0.4859, 0.3759], ["O", 0.902, 0.6988, 0.3511], ["O", 0.4306, 0.8131, 0.5471], ["O", 0.1529, 0.1805, 0.2964], ["Si", 0.5687, 0.019, 0.2966], ["Si", 0.0453, 0.1102, 0.4444], ["Si", 0.6903, 0.2089, 0.4961], ["O", 0.0778, 0.2148, 0.795], ["Y", 0.5189, 0.7597, 0.8322], ["O", 0.3025, 0.6675, 0.7921], ["O", 0.7923, 0.5544, 0.4337], ["O", 0.3013, 0.3715, 0.7329], ["O", 0.3918, 0.4951, 0.423], ["O", 0.165, 0.5167, 0.2685], ["O", 0.8651, 0.0035, 0.3215], ["Si", 0.1652, 0.6366, 0.7648], ["Si", 0.7182, 0.0419, 0.7531], ["O", 0.211, 0.3517, 0.2169], ["O", 0.3809, 0.8415, 0.6401], ["O", 0.3381, 0.407, 0.5178], ["Si", 0.4816, 0.2331, 0.3113], ["O", 0.3664, 0.5622, 0.8697], ["Y", 0.2269, 0.5358, 0.5518], ["O", 0.8983, 0.9863, 0.4268], ["Y", 0.0505, 0.0645, 0.5776], ["O", 0.8085, 0.8509, 0.5665], ["Y", 0.2479, 0.165, 0.7745], ["O", 0.1414, 0.0847, 0.2156], ["O", 0.3407, 0.1653, 0.5162], ["Y", 0.9806, 0.9113, 0.3579], ["Si", 0.3086, 0.5819, 0.4146], ["O", 0.9026, 0.2986, 0.357], ["O", 0.5913, 0.3847, 0.2937], ["O", 0.4984, 0.1646, 0.6122], ["O", 0.5005, 0.3867, 0.5753], ["Si", 0.4923, 0.8902, 0.4008], ["Y", 0.0132, 0.4053, 0.4475], ["O", 0.351, 0.4507, 0.3012], ["Si", 0.8668, 0.7514, 0.5573], ["O", 0.7412, 0.3743, 0.5071], ["Si", 0.7138, 0.4928, 0.4855], ["O", 0.3662, 0.1551, 0.2677], ["O", 0.4152, 0.7276, 0.3937], ["O", 0.91, 0.6997, 0.6091], ["O", 0.4007, 0.6228, 0.6157], ["O", 0.0194, 0.408, 0.5318], ["O", 0.5364, 0.1411, 0.4767], ["Y", 0.6439, 0.8714, 0.519], ["O", 0.5938, 0.958, 0.3502], ["O", 0.6829, 0.2891, 0.7117], ["O", 0.3073, 0.2954, 0.8407], ["O", 0.6825, 0.032, 0.693], ["O", 0.5202, 0.3692, 0.6703], ["O", 0.7949, 0.3912, 0.8431], ["O", 0.3978, 0.621, 0.2227], ["O", 0.6068, 0.937, 0.4449], ["O", 0.2549, 0.2306, 0.5988], ["O", 0.5856, 0.6464, 0.7884], ["O", 0.9133, 0.3478, 0.64], ["Y", 0.246, 0.4395, 0.8037], ["Si", 0.9322, 0.6493, 0.4035], ["O", 0.852, 0.0125, 0.7466], ["O", 0.0668, 0.1319, 0.5038], ["O", 0.9909, 0.9374, 0.6496], ["Si", 0.8268, 0.0252, 0.2641], ["O", 0.2379, 0.5707, 0.4686], ["Y", 0.9287, 0.4998, 0.5768], ["Y", 0.2549, 0.3191, 0.3636], ["Si", 0.1102, 0.2023, 0.236], ["O", 0.8525, 0.7272, 0.7864], ["Si", 0.0092, 0.8084, 0.6535], ["O", 0.9726, 0.7279, 0.7059], ["Si", 0.3518, 0.2867, 0.5492], ["O", 0.4339, 0.9135, 0.2672], ["O", 0.8038, 0.2171, 0.4582], ["O", 0.1086, 0.9433, 0.769], ["O", 0.7837, 0.8878, 0.2325], ["Si", 0.4594, 0.7822, 0.6062], ["Y", 0.8518, 0.4167, 0.7709], ["O", 0.6041, 0.9536, 0.7909], ["O", 0.0128, 0.8569, 0.5306], ["O", 0.5564, 0.439, 0.4732], ["O", 0.4054, 0.2322, 0.3642], ["Si", 0.0058, 0.7859, 0.7655], ["Y", 0.7808, 0.9074, 0.6631], ["Y", 0.4222, 0.0194, 0.5466], ["O", 0.1562, 0.3829, 0.6203], ["Y", 0.8076, 0.1012, 0.3881], ["O", 0.0325, 0.6453, 0.511], ["Si", 0.578, 0.3409, 0.7256], ["O", 0.7214, 0.3878, 0.6105], ["O", 0.1457, 0.6308, 0.6066], ["Si", 0.0081, 0.2812, 0.642], ["Y", 0.0229, 0.483, 0.3243], ["Y", 0.3465, 0.423, 0.6574], ["O", 0.5635, 0.1514, 0.3142], ["O", 0.1932, 0.6852, 0.7054], ["O", 0.1651, 0.854, 0.6399], ["O", 0.6695, 0.1196, 0.5482], ["O", 0.7064, 0.0616, 0.2657], ["O", 0.0271, 0.7932, 0.435], ["O", 0.07, 0.4725, 0.7684], ["O", 0.0269, 0.2425, 0.7002], ["O", 0.0603, 0.2457, 0.418], ["Si", 0.465, 0.5105, 0.479], ["Si", 0.9628, 0.1766, 0.7546], ["Si", 0.2848, 0.4892, 0.2544], ["O", 0.3893, 0.9441, 0.3999], ["O", 0.7156, 0.7212, 0.7008], ["O", 0.4538, 0.2364, 0.7581], ["Si", 0.564, 0.328, 0.6161], ["O", 0.6814, 0.493, 0.7492], ["O", 0.2468, 0.9073, 0.4946], ["Si", 0.0898, 0.7965, 0.4928], ["O", 0.7699, 0.6107, 0.5288], ["O", 0.5425, 0.6609, 0.4987], ["O", 0.0107, 0.567, 0.3987], ["O", 0.1554, 0.088, 0.4112], ["O", 0.0655, 0.6902, 0.788], ["Si", 0.2185, 0.7465, 0.6493], ["H", 0.485, 0.6295, 0.2179], ["H", 0.5579, 0.447, 0.293], ["H", 0.4262, 0.8339, 0.2512], ["H", 0.8134, 0.8928, 0.1977], ["H", 0.7722, 0.366, 0.878], ["H", 0.3914, 0.521, 0.8962], ["H", 0.7528, 0.918, 0.8908], ["H", 0.3983, 0.3344, 0.8531]]}, "definitions": "The barrier for holes is the channel's valence edge less the insulator's, and that for electrons is the insulator's conduction edge less the channel's. By our own rule, the glass's valence edge passes over one filled level for every 20 anions, which in oxides usually puts it 0.2 to 0.7 eV under the highest, and with nitrogen can put it further. Its conduction edge passes over up to as many empty levels that are spread over fewer than ten atoms.", "run_times": ["r²SCAN and HSE06 on the channel in our DFT code, 2 runs (3 to 12 atoms): 10 to 58 s each on 16 vCPUs (AMD EPYC).", "melt, quench and vibrations of the glass with PET-MAD, 6 runs (112 atoms): 1,840 to 2,457 s each on 4 vCPUs (AMD EPYC).", "r²SCAN relaxation of the glass in our DFT code, 6 runs (112 atoms): 93 to 392 s each on 16 vCPUs (AMD EPYC, Intel Xeon).", "levels of the glass in our DFT code, once with HSE06 and twice with dielectric-dependent PBE0, 6 runs (112 atoms): 180 to 493 s each on 16 vCPUs (AMD EPYC, Intel Xeon).", "melt and quench of the film with PET-MAD, 16 runs (138 atoms): 1,823 to 3,095 s each on 4 vCPUs (AMD EPYC).", "relaxation of the sheet on the film with PET-MAD and D3, 16 runs (174 atoms): 323 to 817 s each on 4 vCPUs (AMD EPYC, Intel Xeon).", "r²SCAN+rVV10 relaxation of the stack in our DFT code, 16 runs (174 atoms): 88 to 236 s each on 16 vCPUs (AMD EPYC, Intel Xeon)."]}